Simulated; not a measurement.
{"formula": "YAlGeO5", "space_group": "Pbam", "property": "surface energy and band edges", "of": {"face": "(0 1 0)", "termination": "2 O, with Y at 0.95 Å beneath it as cut"}, "method": {"name": "r²SCAN on a slab, with HSE06 for the band edges that are marked so", "program": "dft", "known_error": "In our tests on ten faces, ionisation energies were on average 0.4 eV off in HSE06 and 0.8 in r²SCAN, and up to 1.1 and 1.7 too low (MgO), and seven faces' affinities 0.3 and 0.4 eV off on average, and up to 0.9 and 1.2; the surface energy is untested."}, "notes": ["The band edges are the crystal's own, and leave out the face's states in the gap.", "The cut isn't flat, but goes round some atoms.", "The cut breaks 14.8 Y–O (2.28 to 2.34 Å) and 9.8 Al–O (1.93 Å) bonds per nm², for the two new faces together.", "The slab is bare and stoichiometric. A learned potential (PET-OMat) chose its cut and starting positions, from which r²SCAN relaxed it, with its middle held. A reconstruction may have been missed.", "The remaining notes are on the crystal's structure and ground state.", "The gap in r²SCAN is typically 20 to 30% too narrow, by our tests."], "structure": {"cell": {"a": 7.242, "b": 8.335, "c": 5.611}, "sites": [["Y", "4g", 0.1427, 0.3261, 0], ["Al", "4e", 0, 0, 0.2497], ["Ge", "4h", 0.1194, 0.6441, 0.5], ["O", "4f", 0, 0.5, 0.2861], ["O", "4g", 0.1614, 0.0534, 0], ["O", "4h", 0.1542, 0.0693, 0.5], ["O", "8i", 0.1058, 0.7875, 0.2545]], "relaxed_in": "r²SCAN", "starting_structure": "a calculated one from the Materials Project", "slab": {"atoms": 96, "thickness_A": 25.0, "surface_cell": {"a": 5.61, "b": 7.24, "gamma": 90.0}}}, "values": {"surface_energy_J_per_m2": 1.86, "ionisation_energy_eV": 8.3, "electron_affinity_eV": 3.47, "ionisation_energy_hse06_eV": 9.14, "electron_affinity_hse06_eV": 3.19, "gap_at_face_eV": 3.64, "filled_surface_states_above_valence_top_eV": 1.19, "tensile_surface_stress_averaged_over_directions_N_per_m": 1.7, "outer_atoms_move_out_from_slab_middle_A": {"O": {"least": -0.02, "greatest": 0.12}}}, "ground_state": {"method": "r²SCAN", "program": "dft", "energy_above_hull_meV_per_atom": 0, "magnetic_order": "none"}, "run_times": {"this_property": ["The learned potential PET-OMat, first guess at the structure, which DFT may not use (32 atoms): 10 s on 4 vCPUs (AMD EPYC).", "The learned potential PET-OMat, screening and relaxations of candidate slabs, 3 runs (at most 128 atoms): from 4.0 min (1 face) to 12 min (14 faces) on 16 vCPUs, summing to 20 min.", "r²SCAN relaxation in a fixed cell (128 atoms, 4 k-points, cell with vacuum, 6 steps): 71 s on 16 vCPUs (AMD EPYC).", "r²SCAN single point, 2 runs: 23 s (32 atoms, 48 k-points) and 2.4 min (128 atoms, 6 k-points, cell with vacuum) on 4 vCPUs.", "r²SCAN relaxation in a fixed cell, 7 runs (cell with vacuum): from 20 s (64 atoms, 6 k-points, 7 steps) to 1.8 min (192 atoms, 4 k-points, 6 steps) on 16 vCPUs (AMD EPYC), summing to 5.6 min.", "r²SCAN single point, 10 runs (cell with vacuum): from 14 s (64 atoms, 6 k-points) to 90 s (192 atoms, 6 k-points) on 16 vCPUs (AMD EPYC), summing to 5.3 min.", "r²SCAN single point, 3 runs: from 18 s (32 atoms, 36 k-points) to 55 s (64 atoms, 6 k-points, cell with vacuum) on 4 vCPUs (AMD EPYC), summing to 94 s.", "r²SCAN single point with band energies, 4 runs (cell with vacuum): from 72 s (96 atoms, 12 k-points, bands at 29 k-points) to 3.7 min (192 atoms, 6 k-points, bands at 14 k-points) on 16 vCPUs (AMD EPYC), summing to 8.8 min.", "r²SCAN single point with band energies, 2 runs (32 atoms, bands at 1 k-point): 13 s (16 k-points) and 14 s (24 k-points) on 4 vCPUs (AMD EPYC).", "HSE06 single point with band energies (32 atoms, 16 k-points, bands at 1 k-point): 24 s on 16 vCPUs (AMD EPYC).", "HSE06 single point, 4 runs (cell with vacuum): from 69 s (64 atoms, 6 k-points) to 2.1 min (128 atoms, 2 k-points) on 16 vCPUs (AMD EPYC), summing to 6.7 min.", "Together these used 13 vCPU-hours.", "These runs were for 4 cuts of its faces together."]}}